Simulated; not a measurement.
{"formula": "CeEuOS2", "space_group": "P4/nmm", "property": "Mössbauer parameters", "of": {"nucleus": "151Eu"}, "method": {"name": "r²SCAN", "program": "dft", "known_error": "In our tests its isomer shifts missed 26 measured ones by 1.3 mm/s on average, of a range of 14."}, "notes": ["The parameters are for atoms at rest. Velocities are for the γ ray of 21.54 keV. The coupling is eQVzz, for the ground level's tabulated quadrupole moment Q of +903 mb (Stone, IAEA, INDC(NDS)-0833, 2021).", "The isomer shift is against EuF₃, from the density at the nucleus by a straight line that is fitted to the measured shifts of 26 sites. It spreads the shifts of Eu(II) about half as widely again as they are measured. For Eu(III) it has held only in oxides and a fluoride. Beside Cl and Br, r²SCAN left that ion partly divalent, and its shift 4 mm/s too low. We haven't compared this nucleus's calculated couplings with measured ones.", "Spin–orbit coupling is left out, which can move the gradients at and beside Ce and Eu. In our tests it moved some heavy elements' by next to nothing, and Bi's in Bi₂Se₃ by over half.", "The gradients are those of the magnetic state, whose order, uneven filling of the orbitals or slight distortion can give a site a gradient or an asymmetry that the structure's symmetry forbids.", "In a metal, Eu that is really trivalent or of intermediate valence can come out too nearly divalent, with a shift that is several mm/s too low.", "The remaining notes are on the crystal's structure and ground state.", "r²SCAN leaves the 4f electron of trivalent Ce at the Fermi level, which can make an insulator a metal. A partly filled 4f shell has several states in r²SCAN, and a calculation can end in one that is up to 0.1 eV per atom above the lowest. r²SCAN can make the volume of a compound of divalent Eu 5% too small.", "r²SCAN can give a metal moments that are too large, or that the real one lacks, and can choose the wrong order."], "caution": "The crystal's structure or ground state is in some doubt; see the notes after the results.", "values": {"sites": {"Eu": {"isomer_shift_mm_per_s": -5.7, "quadrupole_coupling_mm_per_s": 11.23, "Vzz_1e21_V_per_m2": 8.93, "asymmetry": 0, "Vzz_axis": "along c (towards a neighbouring S)"}}}, "structure": {"origin_choice": 2, "cell": {"a": 3.953, "c": 13.858}, "sites": [["Ce", "2c", 0.25, 0.25, 0.0906], ["Eu", "2c", 0.25, 0.25, 0.6162], ["O", "2a", 0.75, 0.25, 0], ["S", "2c", 0.25, 0.25, 0.4034], ["S", "2c", 0.25, 0.25, 0.8174]], "relaxed_in": "r²SCAN", "starting_structure": "a guess, made by putting other elements into another crystal's structure, and relaxing or resizing it with learned potentials"}, "ground_state": {"method": "r²SCAN", "program": "dft", "energy_above_hull_meV_per_atom": 0, "magnetic_order": "ferromagnetic"}, "notes_on_the_results": {"notes": ["No hyperfine field is given, since in our tests at Eu and Gd its contact part was 3 to 8 times the whole measured field.", "The remaining notes are on the crystal's structure and ground state.", "r²SCAN puts europium's filled 4f states too high, which often closes a gap, and then makes its magnetic order unreliable. In that functional the crystal's electrons nearly fill whole bands, so the real one may well be a semiconductor."]}, "run_times": {"this_property": ["r²SCAN single point with electric field gradients, 2 runs (10 atoms, spin-polarised): 2.6 min (864 k-points) and 12 min (1,800 k-points) on 16 vCPUs (Intel Xeon)."]}}